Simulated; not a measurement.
{"formula": "PrLuSe3", "space_group": "Cmcm", "property": "the gap in a hybrid whose exact exchange follows the crystal's screening at every distance", "method": {"name": "a range-separated dielectric-dependent hybrid, starting from the crystal as relaxed in r²SCAN+rVV10", "program": "dft", "run_in": "DD-RSH-CAM", "in_general": "DD-RSH-CAM (Chen et al., 2018, Phys. Rev. Materials 2, 073803) has full exact exchange at short range, and at long range a share 1/ε∞, by r²SCAN. Elements beyond Ni bring spin–orbit coupling, except beside some lanthanides. Zero-point motion is omitted. On 37 semiconductors without O or Cu, at measured cells, its mean error was 0.16 eV, and plain HSE06's 0.22. Many oxides' gaps are 0.5 to 1 eV too wide. The DFT code gives the permittivity, the screening and the levels. Our own scripts fit the range, and find the band edges, taking levels between the k-mesh's points from a like hybrid of shorter range.", "caveats": ["Our PAW files hold the 4f electrons of Pr in the core, as those of a trivalent ion, so its 4f moments and levels are left out unless a method treats that shell by name."]}, "notes": ["The 4f electrons of Pr are held in the core, so this is the gap between the other bands, and any 4f level inside it is missed. The hybrid's stated error wasn't measured on such crystals.", "The DFT code can't include spin–orbit coupling with that core."], "values": {"band_gap_by_DD-RSH-CAM_in_eV": 1.23, "excess_of_the_least_direct_gap_over_the_band_gap_by_DD-RSH-CAM_in_eV": 0.5, "electronic_permittivity_by_r²SCAN": 7.79, "inverse_range_of_the_screening_in_Å⁻¹": 1.26}, "structure": {"cell": {"a": 4.02, "b": 13.026, "c": 9.926}, "sites": [["Pr", "4c", 0, 0.2522, 0.25], ["Lu", "4a", 0, 0, 0], ["Se", "4c", 0, 0.9163, 0.25], ["Se", "8f", 0, 0.3573, 0.5613]], "relaxed_in": "r²SCAN+rVV10", "starting_structure": "a measured one from the Crystallography Open Database"}, "notes_on_the_results": {"notes": ["The DFT code calculated the crystal as relaxed in r²SCAN+rVV10, with no atom moved, and made its orbitals self-consistent in the dielectric-dependent hybrid DD-RSH-CAM. Here its share of exact exchange falls from 100% at short range to 12.8% at long range, and the rest is PBE's. The share is half way down when two electrons are 0.38 Å apart.", "The share at long range is the inverse of the electronic permittivity, which by perturbation theory in r²SCAN is 7.79, the mean of the principal values 7.62, 7.64 and 8.12.", "The inverse range, μ = 1.26 Å⁻¹, is fitted to the screening, as calculated at 1054 wavevectors in the random-phase approximation on r²SCAN's bands.", "Band gap in DD-RSH-CAM, without spin–orbit coupling: 1.23 eV, indirect, from Γ to the zone-boundary point k = (0, 1, 0). The least direct gap is 1.73 eV, at a point near k = (0, 0.67, 0). Here k is in the reciprocal axes of the conventional cell."]}, "run_times": {"this_calculation": ["r²SCAN DFPT permittivity and Born charges with their ground state (10 atoms, 96 k-points, 96-point k-mesh for the field's response in a reduced basis): 6.6 min on 16 vCPUs (Intel Xeon).", "RPA@r²SCAN dielectric matrix at one q-point with its ground state (10 atoms, 3 k-points, 1,084 empty bands, 150 eV screening cutoff): 17 s on 16 vCPUs (AMD EPYC).", "DD-RSH-CAM single point (10 atoms, 81 k-points): 94 s on 16 vCPUs (AMD EPYC).", "DD-RSH-CAM's screened stand-in single point with band energies (10 atoms, 81 k-points, bands at 3 k-points): 2.3 min on 16 vCPUs (AMD EPYC).", "Together these used 2.9 vCPU-hours."]}}